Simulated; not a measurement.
{"formula": "BaIn2Se4", "space_group": "Fddd", "property": "point defect", "of": {"defect": "interstitial In"}, "method": {"name": "HSE06 supercell at one k-point, with the atoms held where r²SCAN+rVV10 left them after a search in PBEsol, and corrected for its size", "program": "VASP 6.6.1, with our DFT code for the band gap and the permittivities, and pydefect 0.10.1 for the correction"}, "notes": ["Charges from +3 to +1 were calculated, in a supercell of 56 atoms whose images lie 13.2 Å apart. There, at one mean-value k-point, away from Γ, VASP relaxed eight defect structures with PBEsol, and then, with r²SCAN+rVV10, the best at each charge that the defect held. A relaxation stops, often at its first step in the second functional, once it is predicted to gain under 4 meV more in the first or 8 meV in the second, and that gain is counted. One that runs out of steps may have up to 50 meV left. The size correction (after Kumagai and Oba) uses a static permittivity of 8.0 to 10.6 by axis.", "Only its likeliest places were calculated, so a lower one may have been missed. Only the nearest neighbours are listed, so longer bonds may be left out.", "The remaining notes are on the crystal's structure and ground state.", "The gap in r²SCAN+rVV10 is typically 20 to 30% too narrow, by our tests."], "caution": "Some of these results are doubtful; see the notes after them.", "structure": {"origin_choice": 2, "cell": {"a": 13.639, "b": 22.529, "c": 22.768}, "sites": [["Ba", "8a", 0.125, 0.125, 0.125], ["Ba", "8b", 0.125, 0.125, 0.625], ["Ba", "16g", 0.125, 0.125, 0.3726], ["In", "32h", 0.0868, 0.3043, 0.2498], ["In", "32h", 0.1245, 0.2613, 0.7507], ["Se", "32h", 0.001, 0.25, 0.3372], ["Se", "32h", 0.0014, 0.2504, 0.6633], ["Se", "32h", 0.0043, 0.0927, 0.2488], ["Se", "32h", 0.0166, 0.0853, 0.7512]], "relaxed_in": "r²SCAN+rVV10", "starting_structure": "a calculated one from the Materials Project"}, "values": {"host_band_gap_eV": 2.67, "stable_charges": null, "transition_levels": [{"charges": "+3/+1", "above_valence_band_eV": 0.41, "below_conduction_band_eV": 2.26}, {"charges": "+1/0", "above_valence_band_eV": null, "below_conduction_band_eV": null}]}, "ground_state": {"method": "r²SCAN+rVV10", "program": "our DFT code", "energy_above_hull_meV_per_atom": 0, "magnetic_order": "none"}, "notes_on_the_results": {"notes": ["VASP then ran HSE06 on three of the defect's structures and on the perfect cell, with the atoms held. Those are the states that were stable in r²SCAN or might become so, and the hybrid hasn't tested any other charge. The valence-band top is the perfect cell's highest level, moved by r²SCAN's step from its k-point to the true top, and the gap of 2.7 eV is HSE06's by our DFT code.", "The study in r²SCAN has these doubts. No charge more negative than +1 was calculated. The defect may rearrange again to take more carriers, so which of those are stable isn't known. The hybrid ran only on its structures, so a level beside a charge of 0 isn't settled here either.", "As the Fermi level rises through the gap, the defect's charge seems to go from +3 to +1, then 0. (+3/+1) lies 0.41 eV above the valence-band top and 2.26 eV below the conduction-band bottom. It takes more than one electron at once (negative U), and there the charge +2 lies 0.13 eV higher. (+1/0) is shallow: no supercell had that charge, and a hydrogen-like model with a calculated band mass of 0.25 free-electron masses binds it by roughly 0.037 eV. No negative state was found to be stable in the gap.", "Counting from the valence-band top, the study from r²SCAN+rVV10's energies, in the same gap, has (+3/+1) at 0.28 eV; (+1/0) shallow, about 0.037 eV from the conduction-band bottom by a hydrogen-like model. Not all of that study's levels are settled.", "At a charge of +3, it has 4 Se at 2.64 Å, and 2 Se atoms have moved 0.8 Å towards it. At a charge of +1, it has 6 Se at 3.04 to 3.62 Å, 2 In at 3.58 Å and 2 Ba at 3.63 Å.", "No run was made at a charge of 0, so a deeper state there isn't ruled out. No run was made at a negative charge, since the search stops where PBEsol shows no level of the defect's own for more electrons, so such a state isn't ruled out. No search was made for a distortion that traps its electron on the host's atoms, and one so light is taken to stay free.", "HSE06 often makes so wide a gap too narrow, by a few tenths of an eV or, in the widest, by over 2 eV, so levels may lie further from one edge or both than is given, and one just inside the true gap may be missed."], "on_the_method": {"known_error": "This sort of defect wasn't checked systematically, but donors' levels deeper than 0.1 eV were 0.3 eV from measured ones on average, and anion vacancies' 0.5 eV."}}, "run_times": {"this_property": ["Our DFT code, r²SCAN single point, 2 runs (56 atoms): 13 s (9 k-points) and 30 s (3×3×3 k-mesh) on 16 vCPUs (AMD EPYC).", "Our DFT code, r²SCAN single point with band energies, 3 runs (56 atoms): from 22 s (9 k-points, bands at 4 k-points) to 35 s (3×3×3 k-mesh, bands at 4 k-points) on 16 vCPUs (AMD EPYC), summing to 90 s.", "Our DFT code, HSE06 single point (56 atoms, 3 k-points): 6.6 min on 32 vCPUs (AMD EPYC).", "Our DFT code, r²SCAN DFPT Γ-point phonons, permittivity and Born charges with their ground state (56 atoms, 2×2×2 k-mesh, further k-points of its own for the field's response): 9.4 min on 16 vCPUs (AMD EPYC).", "pydefect, finite-size charge corrections, 14 runs: 2 to 3 s each on 4 vCPUs, summing to 31 s.", "Its runs, timed or not, include those on the perfect crystal, and the semilocal search for the defect's structures."]}}